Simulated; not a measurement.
{"formula": "Zr6Co16Al7", "space_group": "Fm-3m", "property": "Bader charges", "method": {"name": "r²SCAN, with Bader's analysis of the density", "program": "our DFT code", "known_error": "In our tests on over 100 crystals, our DFT code's and VASP's mean charges of an element differed by 0.01 e in the median, and by about 0.3 e at most, in perchlorates, where our DFT code's match a calculation with all the electrons."}, "notes": ["Sites are numbered by element in the order of the structure's list, and are given only where an element's atoms differ by 0.05 e or more.", "A Bader charge is not an oxidation state: in a salt it's usually smaller, and in an alloy it also counts how the atoms share the space.", "Our own script averages the atoms' charges, and gives any maximum of the density on a bond between two like atoms of a non-metal or metalloid to those atoms.", "Electrons between the atoms, as in an electride, count as an atom's unless the density has a maximum there.", "The remaining notes are on the crystal's structure and ground state.", "r²SCAN puts the magnetic metals Cr, Fe and Co too low in energy beside many of their compounds, so one that has been made can seem unstable, most of all where that element is among its competing phases.", "r²SCAN can give a metal moments that are too large, or that the real one lacks, and can choose the wrong order."], "caution": "The crystal's structure or ground state is in some doubt; see the notes after the results.", "values": {"mean_charges_e": {"Zr": 1.46, "Co": -1.28, "Al": 1.67}, "charges_of_unlike_sites_e": {"Co1": -1.09, "Co2": -1.46, "Al1": 1.59, "Al2": 1.68}, "mean_basin_volumes_Å3": {"Zr": 15.4, "Co": 16.2, "Al": 6.6}}, "structure": {"cell": {"a": 11.677}, "sites": [["Zr", "24e", 0.2818, 0, 0], ["Co", "32f", 0.1235, 0.1235, 0.1235], ["Co", "32f", 0.3249, 0.3249, 0.3249], ["Al", "4a", 0, 0, 0], ["Al", "24d", 0, 0.25, 0.25]], "relaxed_in": "r²SCAN", "starting_structure": "a calculated one from the Alexandria database"}, "ground_state": {"method": "r²SCAN", "program": "our DFT code", "energy_above_hull_meV_per_atom": 93, "magnetic_order": "ferrimagnetic"}, "notes_on_the_results": {"notes": ["The remaining notes are on the crystal's structure and ground state.", "In its magnetic order, a distortion strains the crystal by up to 0.4% and shifts atoms by up to 0.02 Å, which is averaged out in the structure that is given."]}, "run_times": {"this_property": ["Our DFT code, r²SCAN single point with Bader charges (58 atoms, 108 k-points, spin-polarised): 3.4 min on 16 vCPUs (AMD EPYC)."]}}